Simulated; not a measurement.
{"formula": "KEuPS4", "space_group": "Pnma", "property": "refractive index and optical absorption", "method": {"name": "r²SCAN+rVV10 by independent particles, moved to HSE06's gap, without excitons, local fields, phonons or spin–orbit coupling", "program": "dft", "known_error": "We have no test on magnets, and in our tests on 54 other crystals with direct gaps over 1.2 eV, it missed the refractive index measured below the gap by 3% on average."}, "notes": ["The onsets share the error of HSE06's gap. In our tests on three rock-salt chalcogenides of divalent europium, HSE06's gap was 1 to 1.5 eV narrower than the measured one, and we have no test on its other compounds.", "Coordinates of k are in the reciprocal axes of the conventional cell.", "The remaining notes are on the crystal's structure and ground state.", "r²SCAN can make the volume of a compound of divalent Eu 5% too small.", "r²SCAN puts europium's filled 4f states too high, so the real gap may be much wider than r²SCAN's.", "r²SCAN+rVV10 can choose the wrong magnetic order, or give one to a crystal that really has none."], "caution": "The crystal's structure or ground state is in some doubt; see the notes after the results.", "values": {"refractive_index_at_long_wavelengths": 2.09, "electronic_permittivity": 4.37, "refractive_index_at_589_nm": 2.22, "refractive_index_at_589_nm_by_polarisation": {"along a": 2.15, "along b": 2.27, "along c": 2.24}, "birefringence_at_long_wavelengths": 0.055, "birefringence_at_589_nm": 0.121, "abbe_number": null, "onset_of_direct_absorption_at_1_per_μm_eV": 2.32, "onset_above_band_gap_eV": 0.11, "onset_of_direct_absorption_at_10_per_μm_eV": 2.83, "direct_absorption_at_589_nm_per_μm": 0, "efficiency_of_an_ideal_solar_cell_0.5_μm_thick_by_direct_absorption_percent": 15.1}, "structure": {"cell": {"a": 16.644, "b": 6.581, "c": 6.42}, "sites": [["K", "4c", 0.2115, 0.25, 0.0181], ["Eu", "4c", 0.4782, 0.25, 0.205], ["P", "4c", 0.4022, 0.25, 0.719], ["S", "4c", 0.0232, 0.25, 0.8465], ["S", "4c", 0.3319, 0.25, 0.4606], ["S", "8d", 0.1212, 0.5012, 0.4002]], "relaxed_in": "r²SCAN+rVV10", "starting_structure": "a measured one from the Crystallography Open Database"}, "ground_state": {"method": "r²SCAN+rVV10", "program": "dft", "energy_above_hull_meV_per_atom": 0, "magnetic_order": "ferromagnetic", "kind_of_order_is_decided_in_this_method": false}, "notes_on_the_results": {"notes": ["Every transition is moved up by 1.76 eV, which makes the least direct gap 2.24 eV, as in HSE06. The band gap in HSE06 is 2.21 eV, and without phonons nothing is absorbed between the two.", "The transition across r²SCAN+rVV10's least direct gap, at the zone-boundary point k = (0.5, 0, 0.5), is forbidden or nearly so: its Kane energy 2|p|²/m is under 0.01 eV. No transition at that point up to 3.0 eV higher has a mean Kane energy of 1 eV.", "The polarisations' onsets lie close together: their spread, from where one reaches 1 per μm to where all do, is 0.06 eV.", "Up to 9 eV, the mean ε₂, smoothed, has peaks of 1.4 at 2.8 eV, 0.96 at 3.5 eV, 0.76 at 4.2 eV and 6.7 at 8.6 eV.", "The mean index rises by 0.1704 from 656 to 486 nm, for an Abbe number of 7.2, which doesn't count, since the crystal absorbs at or near those wavelengths.", "Sunlight (AM1.5G) offers 10.4 mA/cm² above the band gap of 2.21 eV, of which a film 500 nm thick on a mirror, with no reflection at its front, absorbs 8.6. With only the radiative loss of a perfect absorber with that gap, a film's efficiency would be 15.1%. That is as uncertain as the absorption near the edge.", "The shift exceeds the gap that it corrects, so the strength of the absorption near the edge is uncertain. Where that absorption is strong, the index is uncertain too, even at long wavelengths. In a magnet one shift for all transitions is crude, and those within an ion's own shell, which colour many such crystals, are missing. Local fields, which are strong in a molecule or a molecular ion, would lower the index most along its bonds, and can halve the birefringence. r²SCAN+rVV10 misplaces the f levels of Eu, so the transitions from or to them are unreliable.", "The remaining notes are on the crystal's structure and ground state.", "The magnetic order is undecided, since the lowest states are too close to rank with confidence."]}, "run_times": {"this_property": ["HSE06 single point with band energies (28 atoms, 12 k-points, bands at 6 k-points, spin-polarised): 2.2 min on 32 vCPUs (AMD EPYC).", "r²SCAN+rVV10 single point with independent-particle optics, 2 runs (28 atoms, 60 k-points, spin-polarised): 2.0 min (1 k-point for the optics, 83 empty bands) and 30 min (176 empty bands) on 16 vCPUs (AMD EPYC).", "Together these used 9.6 vCPU-hours."]}}